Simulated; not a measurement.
{"series": "Capture at the (+2/+1) level of Bi_Si in silicon, alone and with a neighbouring defect", "what_changes": "the neighbour", "about": "These values are gathered from the members' own records, and the series may have further members that aren't given here. A pair of members is compared in the methods that have both. The methods disagree on it if two put it in opposite orders, each by more than any stated margin, and it's otherwise too close to tell if one is within that margin. Signs are counted likewise. A percentage is null where the mean size is within the margin. Agreement between methods doesn't show that they're right.", "quantities": [{"quantity": "the level above the valence band, in eV", "methods_and_checks": ["DFT, in supercells of 120 to 224 sites, with the screened hybrid HSE06, r²SCAN with 1/ε∞ of exact exchange (DD-r²SCAN), the middle-range hybrid HISS and plain r²SCAN. Each has its own band edges and its own curves, along the line between the two charges' minima. A small v is a vacancy. HSE06's levels passed their lab check, missing 55 measured ones, mostly in Si, Ge and GaN, by 0.13 eV on average (10% of the gap), while HISS's and r²SCAN's failed it. HSE06's differences within a host missed by 0.14 eV, nearly their own mean size, its only three in oxides were about 0.4 eV too shallow, and no gate oxide or silicon nitride was checked."], "members": [{"member": "Bi_Si–N_i", "note": "Its own record has further notes. It's outside the gap in r²SCAN.", "HSE06": 0.16, "DD-r²SCAN": 0.08, "HISS": 0.31, "r²SCAN": -0.09}, {"member": "Bi_Si–F_i", "note": "+1 is never the stable charge. Its own record has further notes.", "HSE06": 0.78, "DD-r²SCAN": 0.72, "HISS": 1.04, "r²SCAN": 0.47}, {"member": "Bi_Si–Cl_i", "note": "+1 is never the stable charge. Its own record has further notes.", "HSE06": 0.69, "DD-r²SCAN": 0.63, "HISS": 0.94, "r²SCAN": 0.4}, {"member": "Bi_Si–Sb_Si", "note": "Its own record has further notes.", "HSE06": 0.79, "DD-r²SCAN": 0.73, "HISS": 1.06, "r²SCAN": 0.46}, {"member": "Bi_Si–Te_Si", "note": "+2 is never the stable charge. Its own record has further notes. In Bi_Si–Te_Si(+1), Te has left its site. It's outside the gap in r²SCAN.", "HSE06": 0.05, "DD-r²SCAN": 0.09, "HISS": 0.28}, {"member": "Bi_Si–Bi_Si", "note": "+1 is never the stable charge. Its own record has further notes.", "HSE06": 0.81, "DD-r²SCAN": 0.76, "HISS": 1.08, "r²SCAN": 0.47}]}, {"quantity": "the mean of the two charges' relaxation energies, in eV", "methods_and_checks": ["DFT, in supercells of 120 to 224 sites, with the screened hybrid HSE06, r²SCAN with 1/ε∞ of exact exchange (DD-r²SCAN), the middle-range hybrid HISS and plain r²SCAN. Each has its own band edges and its own curves, along the line between the two charges' minima. A small v is a vacancy. These missed their lab check: 20 in HSE06, mostly in GaN, were too large by 0.17 eV on average (53% of their mean), as an offset and not a factor, though changes within a host were good to 28%."], "members": [{"member": "Bi_Si–N_i", "note": "Its own record has further notes.", "HSE06": 0.15, "DD-r²SCAN": 0.15, "HISS": 0.16, "r²SCAN": 0.13}, {"member": "Bi_Si–F_i", "note": "+1 is never the stable charge. Its own record has further notes. HSE06's, DD-r²SCAN's, HISS's and r²SCAN's rest on an extended curve.", "HSE06": 0.14, "DD-r²SCAN": 0.13, "HISS": 0.17, "r²SCAN": 0.08}, {"member": "Bi_Si–Cl_i", "note": "+1 is never the stable charge. Its own record has further notes. HSE06's, DD-r²SCAN's, HISS's and r²SCAN's rest on an extended curve.", "HSE06": 0.2, "DD-r²SCAN": 0.2, "HISS": 0.26, "r²SCAN": 0.13}, {"member": "Bi_Si–Sb_Si", "note": "Its own record has further notes.", "HSE06": 0.03, "DD-r²SCAN": 0.03, "HISS": 0.04, "r²SCAN": 0.02}, {"member": "Bi_Si–Te_Si", "note": "+2 is never the stable charge. Its own record has further notes. In Bi_Si–Te_Si(+1), Te has left its site. r²SCAN's rests on an extended curve.", "HSE06": 0.44, "DD-r²SCAN": 0.42, "HISS": 0.5}, {"member": "Bi_Si–Bi_Si", "note": "+1 is never the stable charge. Its own record has further notes.", "HSE06": 0.01, "DD-r²SCAN": 0.02, "HISS": 0.01, "r²SCAN": 0.01}]}, {"quantity": "the classical barrier to capturing a hole, in eV, where the level is in the gap and the curves give one under 2.5", "methods_and_checks": ["DFT, in supercells of 120 to 224 sites, with the screened hybrid HSE06, r²SCAN with 1/ε∞ of exact exchange (DD-r²SCAN), the middle-range hybrid HISS and plain r²SCAN. Each has its own band edges and its own curves, along the line between the two charges' minima. A small v is a vacancy. These missed their lab check: half of 16 in HSE06 were 0.12 to 2.3 eV where the measured activation energy is under 0.09, so a high one doesn't show that the real capture is slow."], "members": [{"member": "Bi_Si–N_i", "note": "Its own record has further notes.", "HSE06": 0.0, "DD-r²SCAN": 0.01, "HISS": 0.02}, {"member": "Bi_Si–F_i", "note": "+1 is never the stable charge. Its own record has further notes. DD-r²SCAN's rests on an extended curve."}, {"member": "Bi_Si–Cl_i", "note": "+1 is never the stable charge. Its own record has further notes. HSE06's, DD-r²SCAN's and HISS's rest on an extended curve.", "DD-r²SCAN": 0.09, "r²SCAN": 0.04}, {"member": "Bi_Si–Sb_Si", "note": "Its own record has further notes. HSE06's and HISS's rest on an extended curve."}, {"member": "Bi_Si–Te_Si", "note": "+2 is never the stable charge. Its own record has further notes. In Bi_Si–Te_Si(+1), Te has left its site.", "DD-r²SCAN": 0.08, "HISS": 0.03}, {"member": "Bi_Si–Bi_Si", "note": "+1 is never the stable charge. Its own record has further notes. HSE06's is over 2.5."}]}]}